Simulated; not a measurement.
{"formula": "Er3Fe4Ge4", "space_group": "Immm", "property": "plasma frequency and Fermi velocity", "method": {"name": "r²SCAN", "program": "Our DFT code and BoltzTraP2 26.3.1", "known_error": "In our tests on 28 metals, its plasma frequencies missed the measured ones by 13% in the median and were mostly too high, most of all in the magnets Fe and FeSn, at 1.7 and 2.6 times the measured."}, "notes": ["BoltzTraP2 interpolated the bands from 165 irreducible k-points. The sums over the Fermi surface are at 300 K, without spin–orbit coupling, averaged over magnetic domains. The plasma frequency is Drude's, unscreened. All electrons are taken to have one mean free path λ, which isn't calculated. Correlations that make electrons heavier are left out.", "These are the figures of the magnetic order that is given, and can change much with that order.", "The remaining notes are on the crystal's structure and ground state.", "Er is calculated as trivalent, with its 4f electrons held in the core, so their moment and levels are left out. Its PAW file is pslibrary's, regenerated with an added f projector that was set by agreement with VASP.", "r²SCAN puts the magnetic metals Cr, Fe and Co too low in energy beside many of their compounds, so one that has been made can seem unstable, most of all where that element is among its competing phases.", "r²SCAN can give a metal moments that are too large, or that the real one lacks, and can choose the wrong order."], "structure": {"cell": {"a": 4.156, "b": 6.781, "c": 13.47}, "sites": [["Er", "2a", 0, 0, 0], ["Er", "4j", 0.5, 0, 0.3723], ["Fe", "8l", 0, 0.322, 0.3276], ["Ge", "4h", 0, 0.1949, 0.5], ["Ge", "4i", 0, 0, 0.2223]], "relaxed_in": "r²SCAN", "starting_structure": "a calculated one from the Materials Project"}, "values": {"plasma_frequency_eV": 1.66, "rms_fermi_velocity_1e5_m_per_s": 1.81, "resistivity_times_mean_free_path_1e-16_ohm_m2": 35.2, "lowest_plasma_frequency_eV": 1.34, "highest_plasma_frequency_eV": 1.96, "resistivity_times_mean_free_path_along_best_axis_1e-16_ohm_m2": 27.3, "resistivity_times_mean_free_path_along_worst_axis_1e-16_ohm_m2": 47.3}, "ground_state": {"method": "r²SCAN", "program": "our DFT code", "energy_above_hull_meV_per_atom": 32, "magnetic_order_without_4f_moments": "antiferromagnetic"}, "notes_on_the_results": {"notes": ["The plasma frequency is 1.96 eV along a, 1.62 along b and 1.34 along c, with a root mean square of 1.66. On their own k-mesh, these sums have 0.56 states per eV and atom at the Fermi level.", "The resistivity times λ is 27.3 × 10⁻¹⁶ Ω m² along a, 36.5 along b and 47.3 along c, with a harmonic mean of 35.2."]}, "run_times": {"this_property": ["Our DFT code, r²SCAN single point with band energies, 3 runs (22 atoms, 240 k-points, spin-polarised): from 1.9 min (bands at 165 k-points) to 2.7 min (bands at 320 k-points) on 16 vCPUs (AMD EPYC), summing to 6.7 min.", "BoltzTraP2, band interpolation and Boltzmann transport, 2 runs (22 atoms, 16 bands): 4 s (63 irreducible k-points) and 5 s (165 irreducible k-points) on 4 vCPUs (Intel Xeon).", "Together these used 1.8 vCPU-hours."]}}